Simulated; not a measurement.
{"formula": "C16H6O8Zn2", "space_group": "C2/c", "property": "effective masses", "method": {"name": "r²SCAN+rVV10 without spin–orbit coupling or phonons, as the bare bands' conductivity masses, averaged over each edge's carriers at 300 K", "program": "The DFT code and BoltzTraP2 26.3.1"}, "notes": ["A carrier's mass is the harmonic mean over directions.", "The distance to the next band is the least at one k-point, among the states within 0.1 eV of the edge.", "A density-of-states mass gives the effective density of states at 300 K, and can lie under the conductivity mass where a band isn't parabolic.", "Values are capped at 50 mₑ. A heavier mass is only rough, and the interpolation's noise can make it far too light.", "Coordinates of k are in the reciprocal axes of the conventional cell.", "The remaining notes are on the crystal's structure and ground state.", "The gap in r²SCAN+rVV10 is typically 20 to 30% too narrow, by our tests."], "caution": "Some of these results are doubtful; see the notes after them.", "values": {"electron_mass_mₑ": 8.0, "electron_masses_by_direction_mₑ": {"along b": 3.2, "at 13° from c": 23, "at 13° from the normal to the bc plane": "over 50"}, "electron_density_of_states_mass_mₑ": 10, "effective_density_of_conduction_states_at_300_K_per_cm3": 8.3e+20, "conduction_bottom_at": "near k = (0.73, 0, −0.27)", "distance_to_the_next_conduction_band_eV": 0.0, "hole_mass_mₑ": 11, "hole_masses_by_direction_mₑ": {"at 7° from c": 9.0, "along b": 9.3, "at 7° from the normal to the bc plane": 18}, "hole_density_of_states_mass_mₑ": 6.9, "effective_density_of_valence_states_at_300_K_per_cm3": 4.5e+20, "valence_top_at": "Γ", "distance_to_the_next_valence_band_eV": 0.0}, "structure": {"cell": {"a": 12.025, "b": 14.711, "c": 8.673, "beta": 107.58}, "sites": [["Zn", "8f", 0.1385, 0.0391, 0.3961], ["H", "8f", 0.146, 0.2286, 0.9645], ["H", "8f", 0.1487, 0.3973, 0.9616], ["H", "8f", 0.1862, 0.3101, 0.3112], ["C", "4e", 0, 0.1987, 0.25], ["C", "4e", 0, 0.2994, 0.25], ["C", "4e", 0, 0.4909, 0.25], ["C", "4e", 0, 0.5912, 0.25], ["C", "4e", 0, 0.7818, 0.25], ["C", "4e", 0, 0.8829, 0.25], ["C", "8f", 0.083, 0.2662, 0.8699], ["C", "8f", 0.0842, 0.3603, 0.8682], ["C", "8f", 0.1037, 0.4412, 0.2747], ["C", "8f", 0.1045, 0.3469, 0.285], ["C", "8f", 0.2145, 0.4822, 0.2643], ["O", "8f", 0.0626, 0.0775, 0.8757], ["O", "8f", 0.0939, 0.16, 0.327], ["O", "8f", 0.1884, 0.0368, 0.6343], ["O", "8f", 0.2074, 0.4725, 0.6381]], "relaxed_in": "r²SCAN+rVV10", "starting_structure": "a measured one from the Crystallography Open Database"}, "ground_state": {"method": "r²SCAN+rVV10", "program": "dft", "energy_above_hull_meV_per_atom": 199, "magnetic_order": "none"}, "notes_on_the_results": {"notes": ["Electrons, whose edge lies at a point near k = (0.73, 0, −0.27): 3.23 mₑ along b, 22.7 at 13° from c and 51 at 13° from the normal to the bc plane, with a harmonic mean of 8.04. Their density-of-states mass, with all bands and valleys, is 10.3 mₑ. At the edge's own wavevector, the next band lies 0.07 eV higher. Among the states within 0.1 eV of the edge, that vertical distance falls to zero."], "on_the_method": {"known_error": "We have no test on bands as narrow as its electrons' and holes', whose masses depend strongly on the functional, and whose real carriers often hop as small polarons."}}, "run_times": {"this_property": ["r²SCAN+rVV10 single point with band energies, 6 runs (64 atoms, 12 k-points): from 8 s (bands at 1 k-point) to 96 s (bands at 320 k-points) on 16 vCPUs (AMD EPYC), summing to 5.1 min.", "BoltzTraP2, band interpolation and Boltzmann transport (64 atoms, 6 bands, 233 irreducible k-points): 2 s on 4 vCPUs (AMD EPYC).", "Together these used 81 vCPU-minutes."]}}